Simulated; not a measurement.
{"series": "dissociative adsorption, as the face changes (reaction: Al(CH₃)₃(g) → Al(CH₃)₂* + CH₃*; crystal: Si; cover of the other sites: H)", "what_changes": "the face", "about": "These values are gathered from the members' own records, and the series may have further members that aren't given here. A pair of members is compared in the methods that have both. The methods disagree on it if two put it in opposite orders, each by more than any stated margin, and it's otherwise too close to tell if one is within that margin. Signs are counted likewise. A percentage is null where the mean size is within the margin. Agreement between methods doesn't show that they're right.", "quantities": [{"quantity": "the adsorption energy, in eV", "methods_and_checks": [{"for": ["(001)-2×1 with rebonded SB steps, at two neighbouring rebonded atoms at a step's foot (bare Si and bare Si)"], "about": "Plane-wave PAW DFT on slabs in the DFT code, with no zero-point terms. A learned potential proposed the structures, r²SCAN+rVV10 converged them, and any other method is a single point on those. This sort of step missed our check against measurements. Against 3 measured activation energies of hydrides' and HCl's sticking on Si(001) and Ge(001), with zero-point terms added and the lowest of our mechanisms for each, r²SCAN+rVV10 was off by 0.33 eV on average (98% of their mean size), and too low in each. On the same structures the error was 0.26 eV (77%) in HSE06-D3(BJ), 0.21 eV (62%) in rev-vdW-DF2, 0.19 eV (57%) in RPBE. An apparent activation energy of sticking is only a rough measure of the saddle's energy from the gas. RPBE has no dispersion term, so can put a state that dispersion binds, as it does a large adsorbed molecule, far too high. The methods' agreement is therefore also counted without it."}, {"for": ["(110), at two bonded surface atoms (bare Si and bare Si)"], "about": "Plane-wave PAW DFT on slabs in the DFT code, with no zero-point terms. A learned potential proposed the structures, r²SCAN+rVV10 converged them, and any other method is a single point on those. This sort of step missed our check against measurements. Against 3 measured activation energies of hydrides' and HCl's sticking on Si(001) and Ge(001), with zero-point terms added and the lowest of our mechanisms for each, r²SCAN+rVV10 was off by 0.33 eV on average (98% of their mean size), and too low in each. On the same structures the error was 0.26 eV (77%) in HSE06-D3(BJ), 0.21 eV (62%) in rev-vdW-DF2, 0.19 eV (57%) in RPBE. An apparent activation energy of sticking is only a rough measure of the saddle's energy from the gas. RPBE has no dispersion term, so can put a state that dispersion binds, as it does a large adsorbed molecule, far too high. The methods' agreement is therefore also counted without it. A value “on a cluster” is a hybrid's on the slab, corrected to the named method on a cluster that is cut from it, and so isn't independent of that hybrid's."}], "members": [{"member": "(001)-2×1 with rebonded SB steps, at two neighbouring rebonded atoms at a step's foot (bare Si and bare Si)", "r²SCAN+rVV10": -0.85, "HSE06-D3(BJ)": -0.99, "rev-vdW-DF2": -1.02, "RPBE": -0.22}, {"member": "(110), at two bonded surface atoms (bare Si and bare Si)", "note": "Its own record lists a doubt.", "r²SCAN+rVV10": -0.81, "CCSD(T) on a cluster": -0.79, "HSE06-D3(BJ)": -0.9, "rev-vdW-DF2": -0.75, "RPBE": -0.03, "ωB97M-V on a cluster": -0.83}], "agreement": {"margin": 0.03, "all methods but RPBE and CCSD(T) on a cluster and ωB97M-V on a cluster": {"on_each_member's_sign": {"agree": 2, "disagree": 0}, "on_each_pair's_order": {"agree": 1, "disagree": 0}}, "all methods": {"on_each_member's_sign": {"agree": 1, "disagree": 0, "too_close_to_tell": 1}, "on_each_pair's_order": {"agree": 1, "disagree": 0}}, "HSE06-D3(BJ) against r²SCAN+rVV10": {"on_each_member's_sign": {"agree": 2, "disagree": 0}, "on_each_pair's_order": {"agree": 1, "disagree": 0}, "mean_difference": -0.115, "mean_absolute_difference_as_percent_of_the_mean_size": 13.9, "mean_absolute_difference_in_changes_between_members_as_percent_of_their_mean_size": 125.0}, "rev-vdW-DF2 against r²SCAN+rVV10": {"on_each_member's_sign": {"agree": 2, "disagree": 0}, "on_each_pair's_order": {"agree": 1, "disagree": 0}, "mean_difference": -0.055, "mean_absolute_difference_as_percent_of_the_mean_size": 13.9, "mean_absolute_difference_in_changes_between_members_as_percent_of_their_mean_size": 575.0}, "RPBE against r²SCAN+rVV10": {"on_each_member's_sign": {"agree": 1, "disagree": 0, "too_close_to_tell": 1}, "on_each_pair's_order": {"agree": 1, "disagree": 0}, "mean_difference": 0.705, "mean_absolute_difference_as_percent_of_the_mean_size": 84.9, "mean_absolute_difference_in_changes_between_members_as_percent_of_their_mean_size": 375.0}}}, {"quantity": "the reaction energy, in eV", "methods_and_checks": [{"for": ["(001)-2×1 with rebonded SB steps, at two neighbouring rebonded atoms at a step's foot (bare Si and bare Si)"], "about": "Plane-wave PAW DFT on slabs in the DFT code, with no zero-point terms. A learned potential proposed the structures, r²SCAN+rVV10 converged them, and any other method is a single point on those. This sort of step missed our check against measurements. Against 3 measured activation energies of hydrides' and HCl's sticking on Si(001) and Ge(001), with zero-point terms added and the lowest of our mechanisms for each, r²SCAN+rVV10 was off by 0.33 eV on average (98% of their mean size), and too low in each. On the same structures the error was 0.26 eV (77%) in HSE06-D3(BJ), 0.21 eV (62%) in rev-vdW-DF2, 0.19 eV (57%) in RPBE. An apparent activation energy of sticking is only a rough measure of the saddle's energy from the gas. RPBE has no dispersion term, so can put a state that dispersion binds, as it does a large adsorbed molecule, far too high. The methods' agreement is therefore also counted without it."}, {"for": ["(110), at two bonded surface atoms (bare Si and bare Si)"], "about": "Plane-wave PAW DFT on slabs in the DFT code, with no zero-point terms. A learned potential proposed the structures, r²SCAN+rVV10 converged them, and any other method is a single point on those. This sort of step missed our check against measurements. Against 3 measured activation energies of hydrides' and HCl's sticking on Si(001) and Ge(001), with zero-point terms added and the lowest of our mechanisms for each, r²SCAN+rVV10 was off by 0.33 eV on average (98% of their mean size), and too low in each. On the same structures the error was 0.26 eV (77%) in HSE06-D3(BJ), 0.21 eV (62%) in rev-vdW-DF2, 0.19 eV (57%) in RPBE. An apparent activation energy of sticking is only a rough measure of the saddle's energy from the gas. RPBE has no dispersion term, so can put a state that dispersion binds, as it does a large adsorbed molecule, far too high. The methods' agreement is therefore also counted without it. A value “on a cluster” is a hybrid's on the slab, corrected to the named method on a cluster that is cut from it, and so isn't independent of that hybrid's."}], "members": [{"member": "(001)-2×1 with rebonded SB steps, at two neighbouring rebonded atoms at a step's foot (bare Si and bare Si)", "r²SCAN+rVV10": -2.78, "HSE06-D3(BJ)": -2.95, "rev-vdW-DF2": -2.77, "RPBE": -2.06}, {"member": "(110), at two bonded surface atoms (bare Si and bare Si)", "note": "Its own record lists a doubt.", "r²SCAN+rVV10": -2.67, "CCSD(T) on a cluster": -2.72, "HSE06-D3(BJ)": -2.81, "rev-vdW-DF2": -2.45, "RPBE": -1.62, "ωB97M-V on a cluster": -2.68}], "agreement": {"margin": 0.03, "all methods but RPBE and CCSD(T) on a cluster and ωB97M-V on a cluster": {"on_each_member's_sign": {"agree": 2, "disagree": 0}, "on_each_pair's_order": {"agree": 1, "disagree": 0}}, "all methods": {"on_each_member's_sign": {"agree": 2, "disagree": 0}, "on_each_pair's_order": {"agree": 1, "disagree": 0}}, "HSE06-D3(BJ) against r²SCAN+rVV10": {"on_each_member's_sign": {"agree": 2, "disagree": 0}, "on_each_pair's_order": {"agree": 1, "disagree": 0}, "mean_difference": -0.155, "mean_absolute_difference_as_percent_of_the_mean_size": 5.7, "mean_absolute_difference_in_changes_between_members_as_percent_of_their_mean_size": 27.3}, "rev-vdW-DF2 against r²SCAN+rVV10": {"on_each_member's_sign": {"agree": 2, "disagree": 0}, "on_each_pair's_order": {"agree": 1, "disagree": 0}, "mean_difference": 0.115, "mean_absolute_difference_as_percent_of_the_mean_size": 4.2, "mean_absolute_difference_in_changes_between_members_as_percent_of_their_mean_size": 190.9}, "RPBE against r²SCAN+rVV10": {"on_each_member's_sign": {"agree": 2, "disagree": 0}, "on_each_pair's_order": {"agree": 1, "disagree": 0}, "mean_difference": 0.885, "mean_absolute_difference_as_percent_of_the_mean_size": 32.5, "mean_absolute_difference_in_changes_between_members_as_percent_of_their_mean_size": 300.0}}}]}